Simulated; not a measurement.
{"property": "charge levels of a point defect", "host": "anatase TiO₂", "formula": "TiO2", "space_group": "I4_1/amd", "defect": "Al on a site of Ti", "symbol": "Al_Ti", "method": "The defects' values and the gaps are calculated by DFT, and not measured. The main ones are the hybrid HSE06's, with r²SCAN's beside them where those were obtained. The program is the DFT code, a plane-wave PAW code, at 420 eV, with one mean-value k-point in each supercell. In every functional the cell is held at r²SCAN's lattice, and the host's sites and the distances between them are r²SCAN's. At each charge r²SCAN relaxed many starts in the small cell (sites, bonds made or broken, spins and random moves), and the best of those in the main cell. HSE06 then relaxed the best few at the charges that might be stable, with further starts where a carrier might settle on one atom. Charged cells have Kumagai and Oba's correction (Phys. Rev. B 89, 195205), by our own code, with the static permittivity. Band edges are the perfect crystal's in the same functional, a hybrid's from a coarse mesh plus r²SCAN's change to a fine one, and they aren't shifted to the measured gap. As a check of the size, r²SCAN's lowest structures were relaxed again in the large cell. There is no spin–orbit coupling, dispersion term or vibrational energy. Each run's spin is collinear and fixed. Open shells with no net spin were tried only on dangling bonds in a covalent crystal, or where some moments had turned over by themselves. Holes on separate anions were mostly tried only with parallel spins, so their net spin is undecided.", "known_error": "Against 60 measured levels of pairs, most of them in Si and none a deep one in an oxide, this method's HSE06 missed by 0.09 eV on average and by at most 0.42, so close levels or spins may be in the wrong order, and 14 of the 60 came out metastable or at or beyond a band's edge. Against 18 measured binding energies HSE06 missed by 0.21 eV on average and by at most 0.74, nearly always binding too strongly. Other functionals' values weren't checked against measurements. Levels in wide-gap oxides and nitrides are probably less sure, since they move with the share of exact exchange. The large cell moved about 95% of r²SCAN's levels and bindings by 0.09 eV or less, though it tends to move a layered host's further. Searching 61 defects again, with three times the random moves, found a lower state in HSE06 for 5 of them, by 0.2 to 0.5 eV, and at 7 of 183 stable charges.", "definitions": "Each charge has the lowest sites, shape and spin that were found for it, so a level may join states on unlike sites. Levels are thermodynamic. Stable charges, structures and unlabelled values are HSE06's. A level at or just beyond an edge is of a localised state, and may lie inside the real gap, above all where HSE06's is too narrow. Another functional's values are for the same charges, from its own valence band, and may lie outside its own gap. They're left out where no such state was obtained in it, or its lowest isn't counted. A state isn't counted if a carrier has over 30% of its weight spread on the far half of the atoms, so shallow, hydrogen-like levels are missing, and such a donor or acceptor shows as charged across the gap. Nor is one in which the host breaks down at an extreme charge, by joining its anions with more holes than the parts bring or by further atoms leaving their sites, though most that have a milder charge's shape do count, as do most pairs with v_O at +2. Such states weren't searched in full. A state's energy is its cell's less the perfect cell's, with its electrons exchanged at the valence band's top and no reservoir for its atoms. Its nearest atoms are in Å from its middle. An atom's moment is the spin in its share of the cell, which can be a neighbour's dangling bond's. A small v is a vacancy.", "notes_with_values_in_HSE06_unless_they_name_another_method": ["Some of these results are doubtful; see the notes after them."], "band_gap_eV": {"HSE06": 3.65, "r2SCAN": 2.53}, "stable_charges_in_HSE06": [1, 0, -1], "charge_transition_levels": [{"transition": "(+1/0)", "above_valence_band_eV": {"HSE06": 0.61, "r2SCAN": -0.02, "r2SCAN_in_the_large_cell": -0.02}, "below_conduction_band_in_HSE06_eV": 3.04}, {"transition": "(0/-1)", "above_valence_band_eV": {"HSE06": 0.74, "r2SCAN": 0.1, "r2SCAN_in_the_large_cell": 0.11}, "below_conduction_band_in_HSE06_eV": 2.9}], "states": [{"method": "HSE06", "charge": 1, "stable_for_fermi_levels_eV": [0.0, 0.61], "net_spin_μB": 2, "structure": "One Al lies on a 6-fold site of Ti, with 6 O at 1.87 to 2.06 Å. Its largest moments, in μB, are 0.88 on O and 0.87 on O.", "energy_eV": {"HSE06": 1963.993}, "of_which_Kumagai_Oba_correction_eV": -0.042, "nearest_atoms": ["Al 0.00 0.00 0.00", "O 0.00 -1.79 -0.52", "O 1.84 0.14 0.27", "O 0.00 0.03 1.87", "O -1.85 0.14 0.27", "O 0.00 1.95 -0.33", "O 0.00 0.16 -2.06"]}, {"method": "HSE06", "charge": 0, "stable_for_fermi_levels_eV": [0.61, 0.74], "net_spin_μB": 1, "structure": "One Al lies on a 6-fold site of Ti, with 6 O at 1.85 to 1.95 Å. Its largest moments, in μB, are 0.88 on O.", "energy_eV": {"HSE06": 1964.601}, "of_which_Kumagai_Oba_correction_eV": 0, "nearest_atoms": ["Al 0.00 0.00 0.00", "O 0.00 -1.80 -0.42", "O 1.86 0.13 0.35", "O -1.86 0.13 0.35", "O 0.00 0.01 1.91", "O 0.00 0.13 -1.92", "O 0.00 1.93 -0.22"], "next_state_found": {"method": "HSE06", "higher_by_eV": {"HSE06": 0.12}, "net_spin_μB": 1, "structure": "One Al lies on a 6-fold site of Ti, with 6 O at 1.88 to 2.04 Å. Its largest moments, in μB, are 0.87 on O."}}, {"method": "HSE06", "charge": -1, "stable_for_fermi_levels_eV": [0.74, 3.65], "net_spin_μB": 0, "structure": "One Al lies on a 6-fold site of Ti, with 6 O at 1.92 Å.", "energy_eV": {"HSE06": 1965.345}, "of_which_Kumagai_Oba_correction_eV": 0.096, "nearest_atoms": ["Al 0.00 0.00 0.00", "O 0.00 1.88 -0.38", "O -1.88 0.00 0.38", "O 0.00 -1.88 -0.38", "O 1.88 0.00 0.38", "O 0.00 0.00 -1.92", "O 0.00 0.00 1.92"]}], "search": {"charges_tried": [-3, -2, -1, 0, 1, 2], "r2SCAN_relaxations_in_the_small_cell": 215, "r2SCAN_relaxations_in_the_main_cell": 21, "HSE06_relaxations": 21}, "host_crystal": {"lattice": "relaxed in r²SCAN", "primitive_cell_Å": ["-3.7778 0.0000 0.0000", "0.0000 -3.7778 0.0000", "1.8889 1.8889 4.7916"], "atoms_Å": ["Ti 0.0000 -0.9445 1.1979", "Ti -1.8889 -0.9445 3.5937", "O 0.0000 -2.8334 0.7885", "O -1.8889 0.9445 4.0031", "O 0.0000 -0.9445 3.1843", "O -1.8889 -0.9445 1.6073"], "static_permittivity_in_r2SCAN_xx_yy_zz": [57.0, 57.0, 27.0], "supercells": {"small": {"atoms": 72, "nearest_image_Å": 9.6}, "main": {"atoms": 162, "nearest_image_Å": 12.8, "matrix": [[2, -1, 2], [1, -2, -2], [4, 1, 1]], "k_point": [0.23, -0.23, -0.208]}, "large": {"atoms": 324, "nearest_image_Å": 16.5}}}, "notes_on_the_results": {"notes_with_values_in_HSE06_unless_they_name_another_method": ["Al_Ti(+1) has a state in which atoms of the host have joined or left their sites to take the further holes, which isn't counted. It would lie under the less positive charges for a Fermi level below 1.10 eV. The state that is given lies 0.86 eV above it.", "Al_Ti(+2) has a state in which atoms of the host have joined or left their sites to take the further holes, which isn't counted. It would lie under the less positive charges for a Fermi level below 1.19 eV.", "In HSE06 the host traps a hole by itself, 0.51 eV from the band's edge, so a further one that a defect holds no more than 0.05 eV deeper isn't counted."]}, "run_times": ["search of many r²SCAN relaxations, four at a time, in the small cell, 6 runs (72 atoms): 229 to 1,246 s each on 16 vCPUs (AMD EPYC).", "r²SCAN relaxation, in the main cell, 22 runs: 55 to 524 s each on 8 vCPUs (AMD EPYC).", "HSE06 band edges, in the primitive cell (6 atoms): 9 s on 32 vCPUs (AMD EPYC).", "r²SCAN band edges, in the primitive cell, 2 runs (6 atoms): 6 to 23 s each on 32 vCPUs (AMD EPYC).", "HSE06 relaxation, in the main cell, 22 runs: 6 to 20 s each on one H100.", "r²SCAN relaxation, in the large cell, 5 runs: 5 to 16 s each on one H100."]}